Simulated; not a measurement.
{"formula": "MnRu2Ir5", "space_group": "I4/mmm", "property": "magnetic ground state among collinear orders", "method": {"name": "r²SCAN", "program": "dft", "known_error": "On metals of V to Ni other than oxides and halides in our tests, it told rightly whether a magnet has a net moment or is an antiferromagnet in 82 of 96, made strong magnets' net moments 14% too large on average, and gave moments to 13 of 22 that have no magnetic order. Its competing phases and elements may have used any of our builds. Put on one zero, their energies agreed within 0.13 meV per atom in nine of ten, but about one magnetic run in fifty ended in another state."}, "notes": ["The moments are spins alone, and a site's is that within a sphere whose radius is about 0.4 of its atom's shortest bond.", "A label such as Ir1 counts that element's sites, in the structure's order.", "The values with spin–orbit coupling rest on a further run, with no atom moved and the spins started along c. All the others leave it out.", "The polarisation is averaged over about 0.1 eV.", "Moments that are too large can reverse the polarisation's sign, as they do in iron.", "In our tests r²SCAN made most magnetic metals' net moments too large, a few by over half. A weak moment can be several times too large, and even a large one may not be real."], "caution": "Some of these results are doubtful; see the notes after them.", "structure": {"cell": {"a": 3.808, "c": 15.34}, "sites": [["Mn", "2a", 0, 0, 0], ["Ru", "4e", 0, 0, 0.2491], ["Ir", "2b", 0, 0, 0.5], ["Ir", "8g", 0, 0.5, 0.127]], "relaxed_in": "r²SCAN", "starting_structure": "a calculated one from the Alexandria database"}, "values": {"magnetic_order": "ferromagnetic", "kind_of_order_is_decided_in_this_method": true, "net_moment_μB_per_formula_unit": 2.48, "magnetisation_T": 0.26, "site_moments_μB": {"Mn": 3.47, "Ru": -0.21, "Ir1": -0.15, "Ir2": -0.09}, "spin_polarisation_at_fermi_level_percent": 9, "with_spin_orbit": {"sizes_of_spin_moments_μB": {"Mn": 3.48, "Ru": 0.13}, "net_spin_moment_μB_per_formula_unit": 2.8}, "without_it_on_the_same_k_points": {"sizes_of_spin_moments_μB": {"Mn": 3.47, "Ru": 0.15}, "net_spin_moment_μB_per_formula_unit": 2.67}, "list_of_orders": [{"order": "parallel spins", "energy_meV_per_magnetic_atom": 0}, {"order": "spins opposed in none of the Mn–Mn pairs at 3.81 Å and half at 8.13 Å", "energy_meV_per_magnetic_atom": 29}, {"order": "spins opposed in none of the Mn–Mn pairs at 3.81 Å and all at 8.13 Å", "energy_meV_per_magnetic_atom": 43}, {"order": "spins opposed in all of the Mn–Mn pairs at 3.81 Å and half at 8.13 Å", "energy_meV_per_magnetic_atom": 69}]}, "ground_state": {"method": "r²SCAN", "program": "dft", "energy_above_hull_meV_per_atom": 14}, "notes_on_the_results": {"notes": ["By their coarse meshes of k-points, the list's energies can be several meV off.", "This is the lowest state found from five collinear starts. The list's distances and energies, per Mn, are from rougher runs with fewer k-points, on the structure relaxed from parallel spins. With the two compared states relaxed and with the full k-points, the best other state (spins opposed in none of the pairs at 3.81 Å and all at 8.13 Å) lies 27 meV per Mn higher. The list leaves out further states, from +106 up."]}}